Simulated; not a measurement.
{"formula": "BaSr4Ti5O15", "space_group": "P4/mmm", "property": "elastic stiffness", "method": {"name": "r²SCAN, from the stresses under small strains with the atoms relaxed, at 0 K", "program": "dft", "known_error": "In our tests of r²SCAN on semiconductors and insulators without moments, the bulk modulus was typically 6% from the measured one (167 crystals), and the shear modulus 4%, mostly too high (57)."}, "notes": ["The remaining notes are on the crystal's structure and ground state.", "The gap in r²SCAN is typically 20 to 30% too narrow, by our tests."], "caution": "Some of these results are doubtful; see the notes after them.", "values": {"bulk_modulus_GPa": null, "shear_modulus_GPa": null, "young_modulus_GPa": null, "poisson_ratio": null, "elastically_stable": null, "elastic_constants_GPa": null, "density_g_per_cm3": 5.31}, "measured": ["Measured on Ba0.2Sr0.8TiO3 (alloy, cubic perovskite, Pm-3m): density 5.317 g/cm³ (ceramic, X-ray (theoretical) density from measured unit cell volume, X-ray diffraction)."], "structure": {"cell": {"a": 3.925, "c": 19.623}, "sites": [["Ba", "1a", 0, 0, 0], ["Sr", "2g", 0, 0, 0.2023], ["Sr", "2g", 0, 0, 0.4007], ["Ti", "1d", 0.5, 0.5, 0.5], ["Ti", "2h", 0.5, 0.5, 0.1033], ["Ti", "2h", 0.5, 0.5, 0.3015], ["O", "1c", 0.5, 0.5, 0], ["O", "2e", 0, 0.5, 0.5], ["O", "2h", 0.5, 0.5, 0.2022], ["O", "2h", 0.5, 0.5, 0.4007], ["O", "4i", 0, 0.5, 0.1046], ["O", "4i", 0, 0.5, 0.3015]], "relaxed_in": "r²SCAN", "starting_structure": "a calculated one from the Materials Project"}, "ground_state": {"method": "r²SCAN", "program": "dft", "energy_above_hull_meV_per_atom": 3, "magnetic_order": "none"}, "notes_on_the_results": {"notes": ["Two cells with opposite strains lie on average 0.20 meV per atom lower than they would if their stress were linear in the strain, so the stresses give no reliable elastic constants. That happens where the structure is a shallow saddle at 0 K, so that a small strain of either sign tips its atoms off their places.", "A linear fit to the stresses all the same gives, in GPa, C₁₁ = 340, C₁₂ = 106, C₁₃ = 109, C₃₃ = 343, C₄₄ = 116, C₆₆ = 125 (atoms relaxed under strains of about 1%, x along a and y in the plane of a and b). Hill's mean of those gives a bulk modulus of 186 GPa and a shear modulus of 118 GPa. These numbers may be far off, and don't count as results."]}, "run_times": {"this_property": ["r²SCAN relaxation in a fixed cell for the elastic constants, 5 runs (25 atoms, 64 k-points): from 36 s (5 steps) to 2.2 min (13 steps) on 4 vCPUs (Intel Xeon), summing to 6.4 min."]}}